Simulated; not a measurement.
{"property": "XPS core-level shifts at a defect", "host": "monoclinic HfO₂", "formula": "HfO2", "space_group": "P2_1/c", "defect": "C on a site of O next to Mg on a site of Hf", "symbol": "C_O–Mg_Hf(+2)", "charge": 2, "series": ["Core-level shifts of Mg in monoclinic HfO₂", "Core-level shifts of C in monoclinic HfO₂", "Core-level shifts of the host's atoms around a guest on a site of O next to Mg on a site of Hf in monoclinic HfO₂"], "method": "Every value is calculated by DFT, and not measured, in the plane-wave PAW program VASP 6.6.1. The cell has 144 sites, on a lattice from r²SCAN in our DFT code, with one mean-value k-point, a cutoff of 410 eV and the PAW files C, Hf_sv_GW, Mg_GW and O. The start is the lowest state of this charge in an earlier search of many sites, shapes and spins, in r²SCAN and HSE06. Its relaxation is in the meta-GGA r²SCAN, as a closed shell. That state's bonds, charges and core levels are used to choose at most three atoms, within 5.5 Å of the defect. On that structure, r²SCAN, the screened hybrid HSE06 and the GGA PBEsol give each one's binding energy as the difference of two total energies (ΔSCF), without and with a whole core hole. Its electron leaves the cell, the valence electrons relax, and the atoms and the other core electrons are held. The hole has no spin, and there is no spin–orbit coupling. Such an energy holds a constant of the PAW file, so only its shift is given, from a reference in the same supercell. Our own code aligns each cell with the perfect one by its far atoms' core levels, and takes out the potential of a charged defect's images, as Kumagai and Oba's point charges (Phys. Rev. B 89, 195205) in the crystal's calculated static permittivity. Bader charges are from critic2, with the smooth valence density summed in the whole density's basins, so they can differ from all-electron ones. The warm-ups start from neutral atoms' density, which in a charged cell draws a harmless warning from VASP's mixer (BRMIX).", "definitions": "A positive shift is to a higher binding energy. It's that between two peaks of one sample, with one Fermi level, in the limit of few defects. A defect that moves the Fermi level also moves all the peaks together, which isn't counted. A charged defect's own potential is counted, with no screening by free carriers or by a nearby defect of the other sign. The initial-state part is from the Kohn–Sham core level in the ground state, and the screening part is the rest, which is negative where the electrons screen the hole better than at the reference. The final state is the one that an SCF with a closed shell reached, and there are no satellites, widths or intensities. Few atoms lie beside a dilute defect, so a shift doesn't show that its peak could be seen. A small v is a vacancy.", "lab_check": "This method missed its lab check, whose mark was a mean miss of 25%. On 36 shifts of a host's atom with one or two known bonds changed, r²SCAN's mean miss was 0.63 eV, or 56% of the measured shifts' mean size (59% in HSE06 and 52% in PBEsol). Of the 34 that were measured at 0.3 eV or more, it gave 33 the right sign and 1 almost no shift, but it gave the smaller shift of Si–H in silicon the wrong sign. All are lines of O, C, Si, Ge or As, so no metal's line was checked, and none was measured at a lone defect in a bulk crystal. They are of the same bond at a surface, at an interface or in a film, where its strain, screening and charge differ. Our shift was too large in 13 of the 14 where our defect was charged (mostly O–H), and too small in 15 of the 22 where it was neutral. On 6 shifts between two forms of a guest, mostly in heavily doped or implanted samples, r²SCAN's mean miss was 2.55 eV (89%), with every sign right. Most of that miss is from two shifts in SiO₂ between forms of opposite charge, which it made about 2.5 times too large.", "known_error": "In our tests in r²SCAN, a cell about twice as large moved 35 shifts at 16 charged defects by a mean 0.02 eV (1.5% of their mean size) and at most 0.08, and 12 shifts at 6 neutral ones by a mean 0.04 eV (6%) and at most 0.15, at a deep defect in silicon. A cutoff of 600 eV with harder PAW files for the light elements moved 20 shifts by a mean 0.01 eV (0.7%). Like atoms' core levels in the perfect cells differ by up to 0.04 eV, and mostly by under 0.01, so a shift of under 0.1 eV means little. Searching 61 defects again, with three times the random moves, found a lower state at 7 of their 183 stable charges (4%).", "notes": ["In our test on one pair of gas molecules, the frozen core of this PAW file for Mg made the Mg 2p shift 13% larger than all-electron ΔSCF's in PySCF."], "lines": [{"line": "Mg 2p", "atom": "Mg1", "which": "the defect's own Mg", "neighbours_in_r²SCAN": "6 O at 1.96 to 2.44 Å and 1 C at 2.34 Å", "Bader_charge_in_r²SCAN_e": 1.68, "against": "the line of Mg_Hf(-2) in the same crystal", "shift_eV": {"r²SCAN": 1.15, "HSE06": 1.19, "PBEsol": 1.1}, "agreement_between_methods": "The three methods agree on the sign. They span 0.09 eV, or 8% of their mean size.", "parts_in_r²SCAN_eV": {"initial_state": 1.26, "screening": -0.11}, "alignment_and_images_included_in_r²SCAN_eV": 0.76, "reference_sites_in_r²SCAN": [{"neighbours": "7 O at 2.01 to 2.49 Å", "Bader_charge_e": 1.71}]}, {"line": "C 1s", "atom": "C2", "which": "the defect's own C", "neighbours_in_r²SCAN": "2 O at 1.31 to 1.34 Å, 1 Mg at 2.34 Å and 2 Hf at 2.41 to 2.61 Å", "Bader_charge_in_r²SCAN_e": 1.05, "against": "the line of C_i(+4) in the same crystal", "note": "With the hole the lowest empty level lies only 0.08 eV in r²SCAN and 0.05 eV in PBEsol above the highest filled one, at this k-point. So some charge may have fallen towards that hole, or another final state may lie close by, and this shift is less sure.", "shift_eV": {"r²SCAN": -3.47, "HSE06": -3.21, "PBEsol": -3.37}, "agreement_between_methods": "The three methods agree on the sign. They span 0.26 eV, or 8% of their mean size.", "parts_in_r²SCAN_eV": {"initial_state": -3.01, "screening": -0.46}, "alignment_and_images_included_in_r²SCAN_eV": -0.49, "reference_sites_in_r²SCAN": [{"neighbours": "4 O at 1.39 to 1.43 Å and 4 Hf at 2.61 to 2.81 Å", "Bader_charge_e": 2.1}]}, {"line": "O 1s", "atom": "O3", "which": "the O whose bonds the defect changes most, or one of several such, which is on or near a site of its own, 1.3 Å from the nearest part of the defect", "neighbours_in_r²SCAN": "1 C at 1.31 Å, 1 Mg at 2.23 Å and 2 Hf at 2.42 to 2.63 Å", "Bader_charge_in_r²SCAN_e": -1.31, "against": "the line of O on the same kind of site in the perfect crystal", "shift_eV": {"r²SCAN": 2.85, "HSE06": 2.9, "PBEsol": 2.68}, "shift_from_the_mean_line_of_all_its_sites_eV": {"r²SCAN": 2.6, "HSE06": 2.64, "PBEsol": 2.44}, "agreement_between_methods": "The three methods agree on the sign. They span 0.22 eV, or 8% of their mean size.", "parts_in_r²SCAN_eV": {"initial_state": 2.54, "screening": 0.31}, "alignment_and_images_included_in_r²SCAN_eV": 0.29, "reference_sites_in_r²SCAN": [{"share": 0.5, "neighbours": "4 Hf at 2.14 to 2.25 Å", "Bader_charge_e": -1.35, "shift_from_the_mean_eV": 0.24}, {"is_this_atom's": true, "share": 0.5, "neighbours": "3 Hf at 2.04 to 2.14 Å", "Bader_charge_e": -1.29, "shift_from_the_mean_eV": -0.24}]}], "structure_in_r²SCAN": {"shape": "One Mg lies 0.56 Å from a 7-fold site of Hf, with 6 O at 1.96 to 2.44 Å and 1 C at 2.34 Å. One C lies between the sites, with 2 O at 1.31 to 1.34 Å, 1 Mg at 2.34 Å and 2 Hf at 2.41 to 2.61 Å. A 3-fold site of O is empty, 2.49 Å from the Mg and 1.22 Å from the C. Those two atoms are 2.34 Å apart. The empty site of O is of kind 2 of 2, which has 3 Hf at 2.04 to 2.14 Å in the perfect crystal.", "largest_force_eV_per_Å": 0.03, "triplet_above_the_closed_shell_at_this_structure_and_k_point_eV": 3.0, "nearest_and_most_shifted_atoms": {"columns": "atom, x, y and z (Å from the defect's middle), Bader charge (e), and initial-state shift (eV; C 1s, Hf 4f, Mg 2p and O 1s) from its own site in the perfect crystal, or for one of the defect's own atoms from its reference", "rows": ["Mg1 1.254 -0.921 -0.119 +1.68 +1.26", "C2 -0.820 0.131 -0.417 +1.05 -3.01", "O3 -0.958 -1.156 -0.191 -1.31 +2.54", "O4 -0.253 0.278 -1.622 -1.30 +2.64", "O5 1.478 -2.264 1.289 -1.38 -0.07", "O6 1.880 -2.317 -1.387 -1.38 +0.03", "O7 2.323 0.410 -1.235 -1.40 +0.04", "O8 1.734 0.349 1.425 -1.40 +0.35", "Hf9 -2.286 1.931 0.226 +2.58 +0.37", "O10 -2.886 0.419 -1.186 -1.31 +0.66", "Hf11 0.371 1.480 2.524 +2.62 +0.45", "O12 -1.373 2.448 2.040 -1.31 +0.54", "Hf13 -1.830 -1.160 -2.452 +2.61 +0.89", "O14 -0.847 -0.057 3.090 -1.30 +0.37", "O15 -0.957 3.288 -0.481 -1.29 +0.43", "O16 1.353 2.976 1.243 -1.35 +0.34", "Hf17 1.244 1.500 -2.789 +2.67 +0.60", "O18 -3.125 -2.282 -1.324 -1.34 +0.88", "O19 -0.510 -2.546 -2.986 -1.30 +0.70", "Hf20 -2.219 -3.402 0.352 +2.65 +0.75"]}, "references": {"C_i(+4)": "One C lies between the sites, with 4 O at 1.39 to 1.43 Å and 4 Hf at 2.61 to 2.81 Å. Of the host's other atoms, these have drawn apart: Hf–O from 2.14 to 2.90 Å, O–Hf from 2.16 to 2.97 Å and Hf–O from 2.14 to 2.81 Å.", "Mg_Hf(-2)": "One Mg lies on a 7-fold site of Hf, with 7 O at 2.01 to 2.49 Å."}, "primitive_cell_Å": ["5.1136 0.0000 -0.0068", "0.0000 5.1816 0.0000", "-0.8647 0.0000 5.2237"], "supercell_matrix": [[-1, 2, -1], [1, 2, 1], [2, -1, -1]], "nearest_image_Å": 12.4}, "run_times": ["r²SCAN relaxation in VASP, with core levels and a triplet's single point, 3 runs (144 to 145 atoms): 564 to 2,645 s each on 16 vCPUs (AMD EPYC).", "r²SCAN relaxation of the perfect cell in VASP, with core levels and Bader charges (144 atoms): 341 s on 16 vCPUs (AMD EPYC).", "r²SCAN single point in VASP, and its Bader charges in critic2, 4 runs (144 to 145 atoms): 246 to 363 s each on 16 vCPUs (AMD EPYC).", "r²SCAN single points without a core hole and with each, in VASP, from a semilocal warm-up, 4 runs (144 to 145 atoms): 415 to 2,466 s each on 16 vCPUs (AMD EPYC).", "HSE06 single point without a core hole, in VASP, from a semilocal warm-up, 4 runs (144 to 145 atoms): 1,096 to 2,160 s each on 16 vCPUs (AMD EPYC, Intel Xeon).", "HSE06 single point with a core hole, in VASP, from a semilocal warm-up, 7 runs (144 to 145 atoms): 1,254 to 1,927 s each on 16 vCPUs (AMD EPYC, Intel Xeon).", "PBEsol single points without a core hole and with each, in VASP, from a semilocal warm-up, 4 runs (144 to 145 atoms): 219 to 605 s each on 16 vCPUs (AMD EPYC).", "PBEsol single point without a core hole, in VASP, from a semilocal warm-up (144 atoms): 222 s on 16 vCPUs (AMD EPYC)."]}